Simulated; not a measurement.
{"formula": "Li4CrPaO6", "space_group": "C2", "property": "band gap and magnetic moments under pressure", "method": {"name": "r²SCAN+U (U = 1 eV on Cr), from cells of slightly less and more volume with the shape and atoms relaxed, at 0 K", "program": "dft", "known_error": "In our tests of r²SCAN on nine mostly stiff crystals without moments, the gap's dE/d ln V was on average 1.0 eV from the measured one and its dE/dP 7 meV per GPa, though a soft crystal's error per GPa can be many times that, and those tests say nothing of a magnet's slopes."}, "notes": ["The slopes leave out spin–orbit coupling, which can change them.", "The remaining notes are on the crystal's structure and ground state.", "Few compounds of Pa have been made, so a missing competing phase is likelier than usual.", "In our tests on oxides, the gap in r²SCAN with a U missed measured ones by 0.5 eV on average, and was about as often too wide as too narrow.", "r²SCAN+U can choose the wrong magnetic order, or give one to a crystal that really has none."], "caution": "Some of these results are doubtful; see the notes after them.", "values": {"gap_slope_with_pressure_meV_per_GPa": 9.9, "gap_slope_with_log_volume_eV": -0.9, "least_direct_gap_slope_with_log_volume_eV": -0.59, "log_moment_slope_with_log_volume": 0.05, "hydrostatic_bulk_modulus_GPa": 90.8}, "structure": {"cell": {"a": 5.272, "b": 9.497, "c": 5.114, "beta": 106.07}, "sites": [["Li", "2a", 0, 0, 0], ["Li", "2a", 0, 0.2733, 0], ["Li", "2a", 0, 0.5843, 0], ["Li", "2b", 0, 0.4585, 0.5], ["Cr", "2b", 0, 0.1219, 0.5], ["Pa", "2b", 0, 0.7915, 0.5], ["O", "4c", 0.2179, 0.2748, 0.7284], ["O", "4c", 0.2194, 0.9688, 0.7324], ["O", "4c", 0.246, 0.1257, 0.2634]], "relaxed_in": "r²SCAN+U (U = 1 eV on Cr)", "starting_structure": "a calculated one from the Open Quantum Materials Database"}, "ground_state": {"method": "r²SCAN+U", "program": "dft", "energy_above_hull_meV_per_atom": 36, "band_gap_eV": 3.03, "band_gap_with_spin_orbit_eV": 2.94, "magnetic_order": "antiferromagnetic", "kind_of_order_is_decided_in_this_method": false}, "notes_on_the_results": {"notes": ["With 2% less and more volume (steps of 0.02 in ln V), and the shape and atoms relaxed, in the same magnetic order, the pressure changes by +1.88 and −1.75 GPa, which is a bulk modulus of 90.8 GPa. Each 1% of volume changes a by 0.18%, b by 0.40% and c by 0.31%, and the angles too.", "The r²SCAN+U gap changes by +18 meV when squeezed and by −18 meV when stretched, so dE/d ln V is −0.90 eV and dE/dP is 9.9 meV per GPa.", "The least direct gap changes by +12 meV when squeezed and by −12 meV when stretched, so its dE/d ln V is −0.59 eV and its dE/dP is 6.5 meV per GPa.", "The integral of the spin density's size, which is 0.27 μB per atom, changes by −0.09% when squeezed and by +0.10% when stretched, so d ln m/d ln V is 0.05.", "A slope of under 1 eV in the volume is within the method's error, so even its sign is unsure.", "The remaining notes are on the crystal's structure and ground state.", "The magnetic order is undecided, since the lowest states are too close to rank with confidence.", "The gap depends on the order: in r²SCAN+U and on the same k-points, another state, with a net moment of 3.0 μB per formula unit, has a gap that is 0.10 eV narrower."]}, "run_times": {"this_property": ["r²SCAN+U relaxation in a fixed cell, 9 runs (24 atoms, 168 k-points, spin-polarised): from 6.2 min (4 steps) to 15 min (8 steps) on 16 vCPUs (Intel Xeon), summing to 98 min.", "r²SCAN+U single point with band energies, 3 runs (24 atoms, 168 k-points, spin-polarised): from 2.1 min to 6.9 min (both of those: bands at 95 k-points) on 16 vCPUs (Intel Xeon), summing to 11 min.", "Together these used 29 vCPU-hours."]}}